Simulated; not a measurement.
{"formula": "PdS2", "space_group": "Pbca", "property": "effective masses", "method": {"name": "r²SCAN+rVV10 without spin–orbit coupling or phonons, as the bare bands' conductivity masses, averaged over each edge's carriers at 300 K", "program": "The DFT code and BoltzTraP2 26.3.1", "known_error": "Our tests don't cover masses that fail their checks, or that are from a gap under 0.1 eV."}, "caution": "Some of these results are doubtful; see the notes after them.", "structure": {"cell": {"a": 5.479, "b": 5.562, "c": 7.512}, "sites": [["Pd", "4a", 0, 0, 0], ["S", "8c", 0.1049, 0.1104, 0.4175]], "relaxed_in": "r²SCAN+rVV10", "starting_structure": "a measured one from the Crystallography Open Database"}, "values": {"electron_mass_mₑ": null, "hole_mass_mₑ": null}, "ground_state": {"method": "r²SCAN+rVV10", "program": "dft", "energy_above_hull_meV_per_atom": 0, "magnetic_order": "none"}, "notes_on_the_results": {"notes": ["Carrier masses, by BoltzTraP2 on the DFT code's bands in r²SCAN+rVV10 without spin–orbit coupling, whose gap is 0.07 eV. They are averaged over the carriers in all of a band edge's valleys at 300 K, with one relaxation time. Below, k is in the reciprocal axes of the conventional cell. The figures in these notes are only a guide, and aren't given as values.", "Electrons, whose edge lies at a point near k = (0.4, 0.46, 0): 0.34 mₑ along b, 0.50 along a and 2.07 along c, with a harmonic mean of 0.56. Within the layers the mass runs from 0.34 mₑ along b to 0.50 along a, with a harmonic mean of 0.41. Their density-of-states mass, with all bands and valleys, is 1.63 mₑ. At the edge's own wavevector, the next band lies 0.09 eV higher. Among the states within 0.1 eV of the edge, that vertical distance falls to zero.", "Holes, whose edge lies at Γ: 0.32 mₑ along c, 1.49 along b and 2.16 along a, with a harmonic mean of 0.70. Within the layers the mass runs from 1.49 mₑ along b to 2.16 along a, with a harmonic mean of 1.76. Their density-of-states mass, with all bands and valleys, is 1.01 mₑ. At the edge's own wavevector, the next band lies 1.23 eV lower. Among the states within 0.1 eV of the edge, that vertical distance falls to about 1.08 eV.", "With a gap under 0.1 eV the masses are unsure, since a slight error in the levels could close it, or change a light mass greatly.", "The remaining notes are on the crystal's structure and ground state.", "Learned potentials relaxed some other structures of this formula and put them higher, and DFT didn't calculate them, so one may still be lower.", "In r²SCAN+rVV10, a gap as narrow as this crystal's is often half the real one, or less."]}, "run_times": {"this_property": ["r²SCAN+rVV10 single point with band energies, 6 runs (12 atoms, 96 k-points): from 7 s (bands at 54 k-points) to 28 s (bands at 320 k-points) on 16 vCPUs, summing to 84 s.", "r²SCAN+rVV10 single point with band energies (12 atoms, 96 k-points, bands at 1 k-point): 11 s on 4 vCPUs (AMD EPYC).", "BoltzTraP2, band interpolation and Boltzmann transport (12 atoms, 5 bands, 727 irreducible k-points): 26 s on 4 vCPUs (AMD EPYC).", "Together these used 25 vCPU-minutes."]}}